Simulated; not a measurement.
{"formula": "ScZr2Si2", "space_group": "P4/mbm", "property": "electric field gradients and quadrupole couplings", "method": {"name": "r²SCAN", "program": "dft", "known_error": "In our tests on 74 crystals, none a known magnet or with a U, 83 quadrupole couplings lay typically 10% from the measured ones, but small ones can be far off, and in four salts with nearly degenerate d orbitals Fe's Mössbauer splittings were mostly 1.6 to 3 times too large."}, "notes": ["The gradients are for atoms at rest. Vzz is the tensor's principal value of largest size. A coupling is the size of eQVzz/h, for the isotope's tabulated quadrupole moment Q (Stone, IAEA, INDC(NDS)-0833, 2021).", "The gradients are those of the magnetic state, whose order, uneven filling of the orbitals or slight distortion can give a site a gradient or an asymmetry that the structure's symmetry forbids. Where it makes a site's atoms differ, the largest is given. An NQR line leaves out the hyperfine field of that order, which would split it."], "caution": "Some of these results are doubtful; see the notes after them.", "values": {"sites": {"Sc": {"Vzz_1e21_V_per_m2": 1.23, "asymmetry": 0.0, "Vzz_axis": "along c", "isotope": "45Sc", "quadrupole_coupling_size_MHz": 6.53, "highest_NQR_line_MHz": 1.4}, "Zr": {"Vzz_1e21_V_per_m2": 4.23, "asymmetry": 0.19, "isotope": "91Zr", "quadrupole_coupling_size_MHz": 18.0, "highest_NQR_line_MHz": 5.36}, "Si": {"Vzz_1e21_V_per_m2": 2.2, "asymmetry": 0.13}}}, "structure": {"cell": {"a": 7.08, "c": 3.751}, "sites": [["Sc", "2a", 0, 0, 0], ["Zr", "4h", 0.1708, 0.6708, 0.5], ["Si", "4g", 0.3765, 0.8765, 0]], "relaxed_in": "r²SCAN", "starting_structure": "a calculated one from the Alexandria database"}, "ground_state": {"method": "r²SCAN", "program": "dft", "energy_above_hull_meV_per_atom": 21, "magnetic_order": "ferromagnetic", "kind_of_order_is_decided_in_this_method": false}, "notes_on_the_results": {"notes": ["At Zr and Si, a coarser mesh of k-points may change the gradient by up to a quarter, or by 0.04 × 10²¹ V/m² where it is small.", "The remaining notes are on the crystal's structure and ground state.", "The magnetic order is undecided, since a rougher run with opposed spins, which are slight within the atomic spheres, ended near or below parallel spins and wasn't followed up. DFT often gives a metal weak moments that the real one lacks, so this one's may not be real."]}, "run_times": {"this_property": ["r²SCAN single point with electric field gradients, 2 runs (10 atoms, spin-polarised): 27 s (980 k-points) and 39 s (2,106 k-points) on 16 vCPUs (AMD EPYC)."]}}